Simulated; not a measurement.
{"material": "amorphous Nd₂O₃ on monolayer MoSe₂", "family": "amorphous insulators on monolayer channels", "design": {"channel": "MoSe2", "host": "Nd", "guest": null, "share": 0.4, "nitrogen": 0}, "what": "one periodic stack of partly crystallised Nd₂O₃ and monolayer MoSe₂, with two interfaces", "formula": "Mo12Nd44H8O70Se24", "method": "A stack is periodic, with one perfect trigonal prismatic sheet of 12 formula units between the two faces of a film of the insulator. The film was melted and quenched alone by the learned potential PET-MAD, with every mass set to 25 u, and four hydrogens on each face, which extra anions balance (two H₂O in an oxide). Restraints kept it within 21 Å, the anions apart, and each hydrogen on an anion near its face. That potential, with D3's dispersion, laid the sheet on the film and set the stack's height. Then r²SCAN+rVV10 relaxed its atoms for up to about eight steps at Γ, and r²SCAN at one other k-point lined up the sheet and the film's middle by the potentials at their atoms. The insulator's edges are medians over 6 cells of the glass alone, which PET-MAD quenched and r²SCAN relaxed. They are from PBE0 with 1/ε∞ of exact exchange, in one snapshot of PET-MAD's zero-point and 300 K vibrations. The sheet is cut from the 2H crystal, as r²SCAN+rVV10 relaxes that. Its edges are the free sheet's in HSE06, each moved as spin–orbit coupling moves r²SCAN's. The code is our DFT code, but for the crystal, the spin–orbit shifts and the glass's ε∞, which are VASP's.", "check_against_measurements": {"summary": "This method failed its check, against 20 barriers for holes by photoemission on MoS₂ and WS₂ of one or more layers. A change of insulator was 1.31 eV off (root mean square), where 0.5 was allowed and predicting no change gives 1.28. The values were 1.0 eV off, and the worst, one each of TiO₂ and ZnO, 2.5 eV. Three changes of channel on silica were 0.95 eV off, against 0.57. Six conduction edges by internal photoemission were from 0.4 eV too low to 1.4 eV too high. These figures are from before hydrogen was tethered to the anions in the melt. The channel's gap, which the barrier for electrons subtracts, is unchecked, as are the density, the permittivity and the bonds.", "properties": {}}, "known_limit": "Where our DFT code holds a lanthanide's 4f shell in the core, it uses pslibrary's PAW files with an added f projector. That projector was set by agreement with VASP, so a repeat in VASP isn't wholly independent.", "caveats": ["The barriers rest on the dipoles of the film's faces, which the potential and the assumed amount of hydrogen set, and the standard errors leave that out. The potential feels no long-range field, and nothing keeps a film unpolarised. So a stack's barriers are for the film's middle, between faces whose own can differ by 2 eV. An insulator that is grown on a sheet may meet it quite differently, and its screening of the sheet's gap isn't included.", "A stack has a gap if r²SCAN gives it over 0.3 eV at its one k-point. The others are averaged in, and the mean is unsound if they are the majority.", "The learned potential treated Nd as La. DFT has Nd with its 4f shell in the core, so the edges leave out any 4f levels.", "By our own rule, a cell is partly crystallised if its cations' strongest Bragg peak is over half a perfect crystal's. Glassy ones have 0.15 to 0.4 of it, and some lie between.", "The hybrid's gaps of these glasses can miss those of real films by about 2 eV either way. Silica's is 9.9 eV against a measured 8.9 (Afanas'ev and Stesmans, 2000).", "The quick quench leaves defects in some films, such as molecules of water, or silicon with under four anions."], "caution": "Some of these results are doubtful; see the notes after them.", "this_stack": {"electron_barrier_ev": 3.234, "hole_barrier_ev": -0.08, "r2scan_gap_at_one_k_point_ev": 0.686}, "mean_of_all_stacks": {"electron_barrier_ev": 3.216, "hole_barrier_ev": -0.063, "percent_with_a_gap": 87.5}, "partly_crystallised": true, "strongest_bragg_peak_of_the_cations": 0.506, "closest_pair_across_without_hydrogen": {"atoms": "Se–O", "angstrom": 3.02}, "hydrogens_on_no_anion": 0, "oxygens_with_two_or_more_hydrogens": 0, "quench_ps": 15.6, "structure_from_learned_potential": {"lattice_angstrom": [[11.46, 0.0, 0.0], [-5.73, 9.924, 0.0], [0.0, 0.0, 24.963]], "sites_fractional": [["Mo", 0.1498, 0.6417, 0.0514], ["Se", 0.8149, 0.3068, 0.9831], ["Se", 0.8139, 0.3077, 0.1158], ["Mo", 0.3157, 0.9763, 0.0514], ["Se", 0.9825, 0.6408, 0.9847], ["Se", 0.9778, 0.6357, 0.115], ["Mo", 0.1495, 0.1436, 0.0502], ["Se", 0.8171, 0.8085, 0.9858], ["Se", 0.817, 0.8091, 0.1176], ["Mo", 0.3172, 0.4749, 0.0516], ["Se", 0.9818, 0.1418, 0.9838], ["Se", 0.9827, 0.1443, 0.1161], ["Mo", 0.4831, 0.8095, 0.052], ["Se", 0.1511, 0.4754, 0.9855], ["Se", 0.1496, 0.4745, 0.1169], ["Mo", 0.4819, 0.3087, 0.0506], ["Se", 0.149, 0.9756, 0.9847], ["Se", 0.1502, 0.9786, 0.1167], ["Mo", 0.6498, 0.6413, 0.0517], ["Se", 0.3162, 0.31, 0.9838], ["Se", 0.3156, 0.3079, 0.117], ["Mo", 0.8161, 0.9759, 0.051], ["Se", 0.483, 0.6431, 0.9868], ["Se", 0.4833, 0.6422, 0.1183], ["Mo", 0.6482, 0.1412, 0.0503], ["Se", 0.3156, 0.809, 0.986], ["Se", 0.3156, 0.8094, 0.118], ["Mo", 0.8122, 0.472, 0.0494], ["Se", 0.4808, 0.1412, 0.9845], ["Se", 0.483, 0.1425, 0.1172], ["Mo", 0.9835, 0.8089, 0.0512], ["Se", 0.6476, 0.4756, 0.9837], ["Se", 0.6489, 0.4741, 0.1171], ["Mo", 0.9815, 0.3085, 0.05], ["Se", 0.6489, 0.9743, 0.9846], ["Se", 0.6499, 0.9766, 0.1175], ["Nd", 0.6157, 0.1846, 0.6928], ["O", 0.6546, 0.5398, 0.8322], ["O", 0.5922, 0.631, 0.6492], ["O", 0.0163, 0.3356, 0.5863], ["O", 0.2761, 0.9306, 0.5216], ["Nd", 0.1395, 0.3004, 0.2573], ["Nd", 0.9774, 0.1092, 0.5371], ["Nd", 0.8444, 0.3107, 0.8027], ["O", 0.1076, 0.6489, 0.5686], ["O", 0.8641, 0.6898, 0.4406], ["Nd", 0.5106, 0.2978, 0.8184], ["O", 0.1205, 0.0988, 0.7308], ["Nd", 0.1172, 0.1535, 0.3964], ["O", 0.1832, 0.61, 0.6698], ["O", 0.5885, 0.238, 0.3878], ["Nd", 0.7066, 0.42, 0.4518], ["O", 0.4222, 0.0862, 0.6269], ["Nd", 0.2901, 0.8323, 0.6299], ["O", 0.7201, 0.0887, 0.329], ["O", 0.1339, 0.8193, 0.8648], ["Nd", 0.622, 0.8526, 0.6387], ["O", 0.232, 0.8265, 0.3165], ["Nd", 0.3438, 0.589, 0.7335], ["O", 0.9427, 0.816, 0.3113], ["O", 0.8373, 0.5266, 0.5338], ["Nd", 0.8088, 0.9464, 0.7829], ["O", 0.6824, 0.0716, 0.7609], ["O", 0.9024, 0.3683, 0.7051], ["O", 0.426, 0.7677, 0.577], ["Nd", 0.1662, 0.6049, 0.8613], ["O", 0.7661, 0.2644, 0.4973], ["O", 0.3803, 0.3746, 0.5878], ["O", 0.9586, 0.5596, 0.8184], ["O", 0.9781, 0.3889, 0.2348], ["Nd", 0.782, 0.1327, 0.4252], ["Nd", 0.2534, 0.5035, 0.6015], ["Nd", 0.8187, 0.6514, 0.2503], ["O", 0.7469, 0.8128, 0.8618], ["Nd", 0.038, 0.7422, 0.3772], ["O", 0.5935, 0.5619, 0.4938], ["O", 0.9034, 0.7741, 0.7682], ["O", 0.5064, 0.2557, 0.5101], ["O", 0.8308, 0.9494, 0.6872], ["O", 0.718, 0.0965, 0.6292], ["Nd", 0.8062, 0.9313, 0.3143], ["O", 0.4094, 0.428, 0.2509], ["O", 0.3786, 0.3012, 0.4028], ["O", 0.6334, 0.7942, 0.3755], ["O", 0.434, 0.7991, 0.8687], ["O", 0.1786, 0.9844, 0.388], ["O", 0.869, 0.6321, 0.6635], ["O", 0.0705, 0.7808, 0.2208], ["Nd", 0.8232, 0.3369, 0.3149], ["O", 0.4455, 0.4188, 0.7435], ["Nd", 0.9667, 0.2067, 0.6802], ["Nd", 0.4729, 0.3014, 0.3173], ["O", 0.0281, 0.3741, 0.8615], ["O", 0.5702, 0.737, 0.7701], ["O", 0.1247, 0.6551, 0.4474], ["O", 0.683, 0.7281, 0.2668], ["Nd", 0.4733, 0.6276, 0.3181], ["Nd", 0.1946, 0.6647, 0.2558], ["O", 0.6743, 0.335, 0.6166], ["O", 0.0129, 0.2599, 0.4582], ["O", 0.1513, 0.86, 0.6965], ["Nd", 0.1406, 0.2699, 0.8282], ["O", 0.8916, 0.991, 0.4037], ["Nd", 0.0377, 0.6409, 0.7329], ["Nd", 0.3812, 0.0954, 0.4375], ["Nd", 0.3394, 0.7589, 0.4864], ["O", 0.2893, 0.1863, 0.8356], ["Nd", 0.003, 0.438, 0.5004], ["Nd", 0.9819, 0.8903, 0.6579], ["O", 0.7084, 0.4511, 0.294], ["O", 0.3504, 0.5658, 0.4071], ["O", 0.2056, 0.3769, 0.6862], ["O", 0.4313, 0.7778, 0.2775], ["Nd", 0.621, 0.4984, 0.5812], ["Nd", 0.4679, 0.9204, 0.7826], ["O", 0.4159, 0.0986, 0.2849], ["O", 0.6345, 0.1946, 0.8573], ["O", 0.0194, 0.5652, 0.3203], ["O", 0.9962, 0.0468, 0.241], ["Nd", 0.6777, 0.5772, 0.7289], ["Nd", 0.1795, 0.985, 0.7878], ["Nd", 0.7325, 0.7947, 0.4544], ["O", 0.1093, 0.1157, 0.617], ["Nd", 0.0154, 0.7535, 0.5165], ["Nd", 0.8741, 0.7037, 0.8551], ["O", 0.7531, 0.9933, 0.502], ["Nd", 0.9126, 0.4758, 0.621], ["Nd", 0.127, 0.4771, 0.3802], ["Nd", 0.1768, 0.9839, 0.2801], ["O", 0.8818, 0.3932, 0.406], ["O", 0.2437, 0.7055, 0.7788], ["O", 0.0214, 0.2653, 0.3377], ["O", 0.0075, 0.016, 0.8448], ["O", 0.9556, 0.1934, 0.774], ["O", 0.241, 0.5158, 0.5112], ["O", 0.9295, 0.8753, 0.5584], ["Nd", 0.3688, 0.4259, 0.4725], ["Nd", 0.2972, 0.1367, 0.5635], ["Nd", 0.5334, 0.6469, 0.8557], ["O", 0.4164, 0.0916, 0.7597], ["O", 0.2227, 0.1946, 0.3083], ["O", 0.3008, 0.5124, 0.823], ["Nd", 0.4781, 0.9588, 0.3301], ["O", 0.465, 0.9459, 0.4283], ["Nd", 0.6154, 0.1416, 0.5579], ["O", 0.1862, 0.1605, 0.491], ["O", 0.2349, 0.5098, 0.2987], ["O", 0.6717, 0.3658, 0.7498], ["Nd", 0.3083, 0.253, 0.6863], ["O", 0.4565, 0.8447, 0.6919], ["H", 0.9566, 0.0137, 0.2064], ["H", 0.0791, 0.7989, 0.1829], ["H", 0.4567, 0.466, 0.2179], ["H", 0.9373, 0.3641, 0.1999], ["H", 0.1691, 0.8762, 0.896], ["H", 0.6378, 0.1818, 0.8952], ["H", 0.4675, 0.8546, 0.9003], ["H", 0.9664, 0.9908, 0.8797]]}, "structure_after_r2scan": {"lattice_angstrom": [[11.46, 0.0, 0.0], [-5.73, 9.924, 0.0], [0.0, 0.0, 24.963]], "sites_fractional": [["Mo", 0.1435, 0.6651, 0.0488], ["Se", 0.8111, 0.3315, 0.9811], ["Se", 0.8094, 0.3318, 0.1143], ["Mo", 0.3105, 0.9999, 0.0493], ["Se", 0.976, 0.6652, 0.9817], ["Se", 0.973, 0.6612, 0.1137], ["Mo", 0.1434, 0.1664, 0.0483], ["Se", 0.8116, 0.8335, 0.9824], ["Se", 0.8117, 0.8333, 0.1164], ["Mo", 0.3109, 0.4992, 0.049], ["Se", 0.9767, 0.1658, 0.9814], ["Se", 0.9778, 0.1672, 0.1152], ["Mo", 0.4775, 0.8325, 0.0492], ["Se", 0.1449, 0.4996, 0.9819], ["Se", 0.1439, 0.499, 0.1157], ["Mo", 0.4764, 0.3321, 0.0486], ["Se", 0.1438, 0.9994, 0.982], ["Se", 0.1439, 0.0006, 0.1154], ["Mo", 0.6458, 0.6667, 0.0495], ["Se", 0.31, 0.3327, 0.9817], ["Se", 0.3099, 0.332, 0.1154], ["Mo", 0.8111, 0.9992, 0.049], ["Se", 0.479, 0.6658, 0.9831], ["Se", 0.478, 0.666, 0.116], ["Mo", 0.6434, 0.1654, 0.0482], ["Se", 0.3102, 0.8333, 0.9832], ["Se", 0.31, 0.8319, 0.1158], ["Mo", 0.8081, 0.4967, 0.0475], ["Se", 0.4759, 0.1654, 0.9818], ["Se", 0.4779, 0.1665, 0.1155], ["Mo", 0.9768, 0.8327, 0.049], ["Se", 0.6423, 0.4993, 0.9814], ["Se", 0.6439, 0.4982, 0.1154], ["Mo", 0.9774, 0.3329, 0.0482], ["Se", 0.6442, 0.9984, 0.9819], ["Se", 0.644, 0.9997, 0.1155], ["Nd", 0.5929, 0.1528, 0.6904], ["O", 0.6594, 0.5382, 0.8222], ["O", 0.6006, 0.64, 0.6501], ["O", 0.0114, 0.31, 0.5845], ["O", 0.2536, 0.9061, 0.5283], ["Nd", 0.1291, 0.2943, 0.2674], ["Nd", 0.9853, 0.1039, 0.5385], ["Nd", 0.8514, 0.3085, 0.793], ["O", 0.1037, 0.6114, 0.5739], ["O", 0.8868, 0.7136, 0.4526], ["Nd", 0.5193, 0.2974, 0.81], ["O", 0.1255, 0.0902, 0.7281], ["Nd", 0.1188, 0.1563, 0.4012], ["O", 0.2495, 0.6252, 0.6662], ["O", 0.5843, 0.2141, 0.3871], ["Nd", 0.6915, 0.384, 0.4598], ["O", 0.4157, 0.0733, 0.626], ["Nd", 0.3022, 0.8345, 0.6276], ["O", 0.7226, 0.0771, 0.3364], ["O", 0.1324, 0.8066, 0.859], ["Nd", 0.6334, 0.8623, 0.6364], ["O", 0.2344, 0.8221, 0.3312], ["Nd", 0.3724, 0.5761, 0.7292], ["O", 0.9383, 0.8083, 0.3222], ["O", 0.8273, 0.5048, 0.5354], ["Nd", 0.8128, 0.9486, 0.7781], ["O", 0.6849, 0.0712, 0.7688], ["O", 0.9387, 0.3816, 0.7], ["O", 0.4729, 0.8455, 0.5691], ["Nd", 0.1735, 0.5953, 0.8483], ["O", 0.7665, 0.2492, 0.503], ["O", 0.3779, 0.3636, 0.5898], ["O", 0.9737, 0.5615, 0.8025], ["O", 0.9361, 0.3205, 0.2407], ["Nd", 0.7998, 0.1314, 0.429], ["Nd", 0.2283, 0.4753, 0.6022], ["Nd", 0.8303, 0.6381, 0.2656], ["O", 0.764, 0.8111, 0.8628], ["Nd", 0.038, 0.74, 0.3869], ["O", 0.5936, 0.548, 0.4948], ["O", 0.8846, 0.7715, 0.7555], ["O", 0.4992, 0.2206, 0.5109], ["O", 0.8347, 0.9572, 0.6843], ["O", 0.728, 0.1155, 0.6272], ["Nd", 0.7969, 0.9124, 0.3211], ["O", 0.4086, 0.4247, 0.261], ["O", 0.3884, 0.2891, 0.4075], ["O", 0.6315, 0.7708, 0.3804], ["O", 0.424, 0.7803, 0.8687], ["O", 0.1686, 0.9808, 0.3907], ["O", 0.8779, 0.6109, 0.6585], ["O", 0.0732, 0.7856, 0.2259], ["Nd", 0.8114, 0.3205, 0.322], ["O", 0.4616, 0.4118, 0.7359], ["Nd", 0.9756, 0.1974, 0.6766], ["Nd", 0.4678, 0.2903, 0.322], ["O", 0.0388, 0.3679, 0.8537], ["O", 0.573, 0.7566, 0.772], ["O", 0.1161, 0.639, 0.4507], ["O", 0.6813, 0.7073, 0.2714], ["Nd", 0.4663, 0.6236, 0.3198], ["Nd", 0.2051, 0.6875, 0.2651], ["O", 0.6411, 0.3303, 0.6242], ["O", 0.0233, 0.2574, 0.4625], ["O", 0.1557, 0.8487, 0.693], ["Nd", 0.1495, 0.2652, 0.8131], ["O", 0.8933, 0.9894, 0.4063], ["Nd", 0.0646, 0.6207, 0.7169], ["Nd", 0.3709, 0.0851, 0.4389], ["Nd", 0.3284, 0.7562, 0.4917], ["O", 0.2965, 0.1858, 0.8307], ["Nd", 0.0059, 0.4324, 0.5017], ["Nd", 0.9828, 0.8827, 0.6618], ["O", 0.6954, 0.4248, 0.2945], ["O", 0.3361, 0.5288, 0.4011], ["O", 0.2085, 0.3655, 0.6907], ["O", 0.4369, 0.7866, 0.2836], ["Nd", 0.6122, 0.4962, 0.5837], ["Nd", 0.4699, 0.9021, 0.7796], ["O", 0.4033, 0.0846, 0.2912], ["O", 0.6736, 0.2614, 0.8609], ["O", 0.0011, 0.5675, 0.3195], ["O", 0.9972, 0.0427, 0.2491], ["Nd", 0.6972, 0.5559, 0.7203], ["Nd", 0.1916, 0.9841, 0.7842], ["Nd", 0.7394, 0.7908, 0.4585], ["O", 0.1147, 0.1141, 0.6176], ["Nd", 0.003, 0.73, 0.5298], ["Nd", 0.8817, 0.6985, 0.8379], ["O", 0.7618, 0.9858, 0.506], ["Nd", 0.8645, 0.4172, 0.6172], ["Nd", 0.1229, 0.483, 0.3791], ["Nd", 0.1678, 0.9792, 0.2942], ["O", 0.8792, 0.3823, 0.4112], ["O", 0.2621, 0.6926, 0.7703], ["O", 0.0213, 0.2684, 0.3459], ["O", 0.0138, 0.0097, 0.8366], ["O", 0.9535, 0.1826, 0.7676], ["O", 0.2604, 0.5252, 0.5131], ["O", 0.9349, 0.8676, 0.5676], ["Nd", 0.37, 0.4226, 0.4727], ["Nd", 0.2965, 0.1256, 0.5634], ["Nd", 0.547, 0.6504, 0.8498], ["O", 0.4184, 0.0784, 0.7607], ["O", 0.2198, 0.1924, 0.3148], ["O", 0.3171, 0.503, 0.8185], ["Nd", 0.4845, 0.9662, 0.3387], ["O", 0.4523, 0.9339, 0.4338], ["Nd", 0.5975, 0.0928, 0.553], ["O", 0.1931, 0.1571, 0.4913], ["O", 0.2244, 0.514, 0.2961], ["O", 0.6825, 0.3481, 0.7449], ["Nd", 0.3128, 0.2461, 0.6808], ["O", 0.4869, 0.8907, 0.6872], ["H", 0.9456, 0.0014, 0.2172], ["H", 0.0816, 0.8256, 0.1913], ["H", 0.4765, 0.4749, 0.2343], ["H", 0.885, 0.294, 0.208], ["H", 0.1677, 0.8677, 0.889], ["H", 0.6643, 0.1971, 0.888], ["H", 0.4512, 0.8395, 0.8992], ["H", 0.953, 0.9682, 0.8666]]}, "definitions": "The barrier for holes is the channel's valence edge less the insulator's, and that for electrons is the insulator's conduction edge less the channel's. By our own rule, the glass's valence edge passes over one filled level for every 20 anions, which in oxides usually puts it 0.2 to 0.7 eV under the highest, and with nitrogen can put it further. Its conduction edge passes over up to as many empty levels that are spread over fewer than ten atoms.", "notes_on_the_results": {"caveats": ["Half or more of this design's stacks partly crystallised, so its mean barriers aren't those of a wholly amorphous insulator."]}, "run_times": ["r²SCAN and HSE06 on the channel in our DFT code, 2 runs (3 to 12 atoms): 10 to 58 s each on 16 vCPUs (AMD EPYC).", "melt, quench and vibrations of the glass with PET-MAD, 6 runs (95 atoms): 1,860 to 2,078 s each on 4 vCPUs (AMD EPYC).", "r²SCAN relaxation of the glass in our DFT code, 6 runs (95 atoms): 143 to 691 s each on 16 vCPUs (AMD EPYC, Intel Xeon).", "levels of the glass in our DFT code, once with HSE06 and twice with dielectric-dependent PBE0, 6 runs (95 atoms): 255 to 420 s each on 16 vCPUs (AMD EPYC, Intel Xeon).", "melt and quench of the film with PET-MAD, 16 runs (122 atoms): 848 to 1,740 s each on 4 vCPUs (AMD EPYC, Intel Xeon).", "relaxation of the sheet on the film with PET-MAD and D3, 16 runs (158 atoms): 372 to 625 s each on 4 vCPUs (AMD EPYC).", "r²SCAN+rVV10 relaxation of the stack in our DFT code, 16 runs (158 atoms): 96 to 203 s each on 16 vCPUs (AMD EPYC, Intel Xeon)."]}